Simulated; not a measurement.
{"formula": "Cs2KTl3Cl6", "space_group": "C2/m", "property": "Bader charges", "method": {"name": "r²SCAN+rVV10, with Bader's analysis of the density", "program": "our DFT code", "known_error": "In our tests on over 100 crystals, our DFT code's and VASP's mean charges of an element differed by 0.01 e in the median, and by about 0.3 e at most, in perchlorates, where our DFT code's match a calculation with all the electrons."}, "notes": ["A Bader charge is not an oxidation state: in a salt it's usually smaller, and in an alloy it also counts how the atoms share the space.", "Our own script averages the atoms' charges, and gives any maximum of the density on a bond between two like atoms of a non-metal or metalloid to those atoms.", "The values leave out spin–orbit coupling.", "The remaining notes are on the crystal's structure and ground state.", "Without spin–orbit coupling, the gap in r²SCAN+rVV10 of a halide of Tl or Pb is typically about 10% too narrow.", "With spin–orbit coupling a gap in r²SCAN+rVV10 is usually too narrow, so it needn't be nearer the real one than the gap without."], "caution": "The crystal's structure or ground state is in some doubt; see the notes after the results.", "structure": {"cell": {"a": 19.027, "b": 4.866, "c": 8.697, "beta": 89.77}, "sites": [["Cs", "4i", 0.3167, 0, 0.7532], ["K", "2a", 0, 0, 0], ["Tl", "2c", 0, 0, 0.5], ["Tl", "4i", 0.3429, 0, 0.2525], ["Cl", "4i", 0.1595, 0, -0.0213], ["Cl", "4i", 0.1632, 0, 0.515], ["Cl", "4i", 0.4981, 0, 0.2438]], "relaxed_in": "r²SCAN+rVV10", "starting_structure": "a calculated one from the Alexandria database"}, "values": {"mean_charges_e": {"Cs": 0.85, "K": 0.86, "Tl": 0.71, "Cl": -0.78}, "mean_basin_volumes_Å3": {"Cs": 36.2, "K": 21.9, "Tl": 32.4, "Cl": 35.0}}, "ground_state": {"method": "r²SCAN+rVV10", "program": "our DFT code", "energy_above_hull_meV_per_atom": 38, "magnetic_order": "none"}, "notes_on_the_results": {"notes": ["The remaining notes are on the crystal's structure and ground state.", "The crystal's relaxation moved far from the starting structure."]}, "run_times": {"this_property": ["Our DFT code, r²SCAN+rVV10 single point with Bader charges (12 atoms, 120 k-points): 22 s on 16 vCPUs (Intel Xeon)."]}}